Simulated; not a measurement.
{"series": "Al(Me-amd)Cl* → AlCl* + Me-amd* (Me-amd is N,N'-dimethylacetamidinate, C4H9N2), on the clean faces of conductors", "what_changes": "the face", "about": "These values are gathered from the members' own records, and the series may have further members that aren't given here. A pair of members is compared in the methods that have both. The methods disagree on it if two put it in opposite orders, each by more than any stated margin, and it's otherwise too close to tell if one is within that margin. Signs are counted likewise. A percentage is null where the mean size is within the margin. Agreement between methods doesn't show that they're right.", "quantities": [{"quantity": "the reaction's energy, in eV", "methods_and_checks": ["Plane-wave PAW DFT. rev-vdW-DF2 made the structures and vibrations, from starts that learned potentials proposed, and r²SCAN+rVV10, optB88-vdW and RPBE are single points on those structures. optB88-vdW is close kin to rev-vdW-DF2, so their agreement shows little, and RPBE has no dispersion, so it binds large fragments too weakly. A star marks what is adsorbed. Each fragment is alone in its cell on a clean face, where a film that grows is crowded and rough. Energies are electronic, with no zero-point energy unless they say so. Against 9 binding energies of H, O and small molecules on Ru, Rh and Ir, derived from measurements, the mean absolute error was 0.33 eV (29% of the mean size) in rev-vdW-DF2, 0.49 (43%) in r²SCAN+rVV10, 0.33 (29%) in optB88-vdW and 0.29 (25%) in RPBE. In rev-vdW-DF2, all of them were too strong. RPBE's error is mostly that of NH₃ and two alkanes, which it binds too weakly or not at all. In rev-vdW-DF2, 7 differences between them of over 0.2 eV (0.61 on average) were 25% off, and 100% had the right sign. So rev-vdW-DF2 missed our pass mark (0.2 eV and 25%, with differences under 50% off and 85% right in sign). Trends between faces are barely tested. No measured case had a halogen, a precursor or a large ligand, or was on Mo or a compound. In all 26 whole reactions that were checked against tabulated enthalpies (of metal halides, carbonyls and RuO₄), all four methods put the way from the gaseous precursor to the film too far uphill, by a mean 1.6 to 1.9 eV a molecule (47% to 57% of the mean size). Their spread doesn't show this error, and how it's shared among the steps is unknown."], "members": [{"member": "Al₃Sc(111)", "rev-vdW-DF2": 0.18, "r²SCAN+rVV10": 0.12, "optB88-vdW": 0.2, "RPBE": 0.69}, {"member": "CoAl(110)", "rev-vdW-DF2": -0.07, "r²SCAN+rVV10": -0.14, "optB88-vdW": 0.05, "RPBE": 0.3}, {"member": "IrAl(110)", "rev-vdW-DF2": 0.16, "r²SCAN+rVV10": 0.14, "optB88-vdW": 0.26, "RPBE": -0.05}, {"member": "NiAl(100)", "rev-vdW-DF2": -0.06, "r²SCAN+rVV10": 0.01, "optB88-vdW": -0.07, "RPBE": -0.32}, {"member": "NiAl(110)", "rev-vdW-DF2": 0.54, "r²SCAN+rVV10": 0.55, "optB88-vdW": 0.56, "RPBE": 0.48}, {"member": "Ni₂Al₃(10-11)", "rev-vdW-DF2": 0.08, "r²SCAN+rVV10": 0.09, "optB88-vdW": 0.15, "RPBE": -0.53}, {"member": "RhAl(110)", "rev-vdW-DF2": 0.24, "r²SCAN+rVV10": 0.19, "optB88-vdW": 0.35, "RPBE": 0.31}, {"member": "RuAl(100)", "rev-vdW-DF2": 0.17, "r²SCAN+rVV10": 0.24, "optB88-vdW": 0.25, "RPBE": -0.13}, {"member": "RuAl(110)", "rev-vdW-DF2": 0.02, "r²SCAN+rVV10": 0.07, "optB88-vdW": 0.12, "RPBE": -0.01}, {"member": "η₂-CuAl(001)", "rev-vdW-DF2": 0.48, "r²SCAN+rVV10": 0.63, "optB88-vdW": 0.51, "RPBE": 0.23}, {"member": "θ-CuAl₂(001)", "rev-vdW-DF2": 0.42, "r²SCAN+rVV10": 0.51, "optB88-vdW": 0.51, "RPBE": 0.06}, {"member": "θ-CuAl₂(101)", "rev-vdW-DF2": 0.3, "r²SCAN+rVV10": 0.45, "optB88-vdW": 0.36, "RPBE": 0.15}], "agreement": {"margin": 0.05, "all methods but RPBE": {"on_each_member's_sign": {"agree": 9, "disagree": 0, "too_close_to_tell": 3}, "on_each_pair's_order": {"agree": 52, "disagree": 2, "too_close_to_tell": 12}}, "all methods": {"on_each_member's_sign": {"agree": 6, "disagree": 3, "too_close_to_tell": 3}, "on_each_pair's_order": {"agree": 33, "disagree": 24, "too_close_to_tell": 9}}, "r²SCAN+rVV10 against rev-vdW-DF2": {"on_each_member's_sign": {"agree": 10, "disagree": 0, "too_close_to_tell": 2}, "on_each_pair's_order": {"agree": 54, "disagree": 1, "too_close_to_tell": 11}, "mean_difference": 0.0333, "mean_absolute_difference_as_percent_of_the_mean_size": 29.4, "mean_absolute_difference_in_changes_between_members_as_percent_of_their_mean_size": 37.9}, "optB88-vdW against rev-vdW-DF2": {"on_each_member's_sign": {"agree": 10, "disagree": 0, "too_close_to_tell": 2}, "on_each_pair's_order": {"agree": 56, "disagree": 0, "too_close_to_tell": 10}, "mean_difference": 0.0658, "mean_absolute_difference_as_percent_of_the_mean_size": 29.8, "mean_absolute_difference_in_changes_between_members_as_percent_of_their_mean_size": 20.7}, "RPBE against rev-vdW-DF2": {"on_each_member's_sign": {"agree": 7, "disagree": 3, "too_close_to_tell": 2}, "on_each_pair's_order": {"agree": 41, "disagree": 19, "too_close_to_tell": 6}, "mean_difference": -0.107, "mean_absolute_difference_as_percent_of_the_mean_size": 116.9, "mean_absolute_difference_in_changes_between_members_as_percent_of_their_mean_size": 148.0}}}, {"quantity": "the barrier, as the rise from the reactants to the highest of them, the top and the products, in eV", "methods_and_checks": ["Plane-wave PAW DFT. rev-vdW-DF2 made the structures and vibrations, from starts that learned potentials proposed, and r²SCAN+rVV10, optB88-vdW and RPBE are single points on those structures. optB88-vdW is close kin to rev-vdW-DF2, so their agreement shows little, and RPBE has no dispersion, so it binds large fragments too weakly. A star marks what is adsorbed. Each fragment is alone in its cell on a clean face, where a film that grows is crowded and rough. Energies are electronic, with no zero-point energy unless they say so. Against 15 barriers of small molecules on Ru, Rh, Ir and NiAl, derived from measurements (three are those of functionals that match molecular beams, one of them RPBE), the mean absolute error was 0.41 eV (46% of the mean size) in rev-vdW-DF2, 0.50 (55%) in r²SCAN+rVV10, 0.35 (39%) in optB88-vdW and 0.16 (18%) in RPBE. On average rev-vdW-DF2 put the 7 from the gas 0.56 eV (77%) too low, the 5 splittings on the surface 0.29 eV (31%) too low and the 3 recombinations 0.28 eV (22%) too high. In rev-vdW-DF2, 29 differences between them of over 0.2 eV (0.87 on average) were 58% off, and 86% had the right sign. So rev-vdW-DF2 missed our pass mark (0.2 eV and 25%, with differences under 50% off and 85% right in sign). RPBE met it. Trends between faces are barely tested. No measured case had a halogen, a precursor or a large ligand, or was on Mo or a silicide. In all 26 whole reactions that were checked against tabulated enthalpies (of metal halides, carbonyls and RuO₄), all four methods put the way from the gaseous precursor to the film too far uphill, by a mean 1.6 to 1.9 eV a molecule (47% to 57% of the mean size). Their spread doesn't show this error, and how it's shared among the steps is unknown."], "members": [{"member": "Al₃Sc(111)", "rev-vdW-DF2": 0.37, "r²SCAN+rVV10": 0.4, "optB88-vdW": 0.37, "RPBE": 0.69}, {"member": "CoAl(110)", "rev-vdW-DF2": 0.19, "r²SCAN+rVV10": 0.19, "optB88-vdW": 0.25, "RPBE": 0.72}, {"member": "IrAl(110)", "rev-vdW-DF2": 0.3, "r²SCAN+rVV10": 0.33, "optB88-vdW": 0.32, "RPBE": 0.25}, {"member": "NiAl(100)", "note": "The minimum just after the top lies 0.25 eV below the products apart, so the way back from there is that much higher.", "rev-vdW-DF2": 0.66, "r²SCAN+rVV10": 0.76, "optB88-vdW": 0.72, "RPBE": 0.47}, {"member": "NiAl(110)", "note": "In DFT a rough band between a minimum of the reactants and one of the products showed no saddle above both, so the top is the highest minimum on it.", "rev-vdW-DF2": 0.54, "r²SCAN+rVV10": 0.55, "optB88-vdW": 0.56, "RPBE": 0.82}, {"member": "Ni₂Al₃(10-11)", "rev-vdW-DF2": 0.77, "r²SCAN+rVV10": 0.87, "optB88-vdW": 0.81, "RPBE": 0.54}, {"member": "RhAl(110)", "rev-vdW-DF2": 0.33, "r²SCAN+rVV10": 0.31, "optB88-vdW": 0.37, "RPBE": 0.56}, {"member": "RuAl(100)", "r²SCAN+rVV10": 0.57, "optB88-vdW": 0.57, "RPBE": 0.31}, {"member": "RuAl(110)", "rev-vdW-DF2": 0.12, "r²SCAN+rVV10": 0.07, "optB88-vdW": 0.2, "RPBE": 0.51}, {"member": "η₂-CuAl(001)", "note": "On a rigid slab the saddle has no imaginary mode, so its lowest one is left out of the rates.", "rev-vdW-DF2": 0.98, "r²SCAN+rVV10": 1.12, "optB88-vdW": 1.0, "RPBE": 0.72}, {"member": "θ-CuAl₂(001)", "note": "On a rigid slab the saddle has no imaginary mode, so its lowest one is left out of the rates.", "rev-vdW-DF2": 0.53, "r²SCAN+rVV10": 0.57, "optB88-vdW": 0.58, "RPBE": 0.26}, {"member": "θ-CuAl₂(101)", "note": "The top moves an atom of the slab by 0.98 Å, so it doesn't simply lie on the face as that was cut.", "rev-vdW-DF2": 0.43, "r²SCAN+rVV10": 0.61, "optB88-vdW": 0.49, "RPBE": 0.51}]}]}